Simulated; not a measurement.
{"formula": "IF3", "space_group": "Pnma", "property": "spin–orbit splittings at the band edges", "method": {"name": "r²SCAN with spin–orbit coupling", "program": "dft", "known_error": "In our tests on 11 semiconductors with no atom heavier than tellurium, r²SCAN's split-off energies were typically 5% under the measured ones (in Carrier and Wei, arXiv:cond-mat/0403409), while its gaps are usually too narrow, and its spin splittings have had only one test against measurement (Sakano et al., arXiv:1205.3005)."}, "notes": ["The bands, and so the gap, were made self-consistent with spin–orbit coupling, with no atom moved.", "The crystal has an inversion, which with time reversal keeps every level twofold, so no band's spins are split.", "Coordinates of k are in the reciprocal axes of the conventional cell.", "The remaining notes are on the crystal's structure and ground state.", "In a crystal of molecules, the gap in r²SCAN+rVV10 was typically 35 to 45% narrower than by G₀W₀ in our tests."], "structure": {"cell": {"a": 8.586, "b": 6.608, "c": 4.612}, "sites": [["I", "4c", 0.1876, 0.25, -0.0073], ["F", "4c", 0.0662, 0.25, 0.3335], ["F", "8d", 0.1672, 0.548, 0.0617]], "relaxed_in": "r²SCAN+rVV10", "starting_structure": "a calculated one from the Materials Project"}, "values": {"r²SCAN_gap_without_the_coupling_eV": 2.53, "r²SCAN_gap_with_the_coupling_eV": 2.54, "valence_top_at": "near k = (0, 0, 0.42)", "conduction_bottom_at": "near k = (0, 0.46, 0.46)", "valence_spin_splitting_meV": 0, "valence_spin_splitting_coefficient_α_eV_Å": 0, "conduction_spin_splitting_meV": 0, "conduction_spin_splitting_coefficient_α_eV_Å": 0}, "ground_state": {"method": "r²SCAN+rVV10", "program": "dft", "energy_above_hull_meV_per_atom": 101, "magnetic_order": "none"}, "notes_on_the_results": {"notes": ["Without the coupling, neither edge is a threefold level that lies clear of the other bands, so no split-off energy is given."]}, "run_times": {"this_property": ["r²SCAN single point, 2 runs (16 atoms): 8 s (36 k-points) and 18 s (144 k-points) on 4 vCPUs (Intel Xeon).", "r²SCAN single point with band energies (16 atoms, 36 k-points, bands at 69 k-points): 13 s on 16 vCPUs (Intel Xeon).", "r²SCAN single point with band energies, 3 runs (16 atoms, 36 k-points): from 10 s (bands at 5 k-points) to 16 s (bands at 22 k-points) on 4 vCPUs (Intel Xeon), summing to 37 s.", "r²SCAN+SOC single point with band energies (16 atoms, 36 k-points, with a search for the band edges over many further k-points): 7 s on 16 vCPUs (AMD EPYC).", "Together these used 9.5 vCPU-minutes."]}}